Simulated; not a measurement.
{"formula": "Ni2F5", "space_group": "C2/m", "property": "electric field gradients and quadrupole couplings", "method": {"name": "r²SCAN+U (U = 2.4 eV on Ni)", "program": "our DFT code", "known_error": "In our tests on 74 crystals, none a known magnet or with a U, 83 quadrupole couplings lay typically 10% from the measured ones, but small ones can be far off, and in four salts with nearly degenerate d orbitals Fe's Mössbauer splittings were mostly 1.6 to 3 times too large."}, "notes": ["The gradients are for atoms at rest. Vzz is the tensor's principal value of largest size. A coupling is the size of eQVzz/h, for the isotope's tabulated quadrupole moment Q (Stone, IAEA, INDC(NDS)-0833, 2021). A site's number counts its element's sites in the structure's order.", "The gradients are those of the magnetic state, whose order, uneven filling of the orbitals or slight distortion can give a site a gradient or an asymmetry that the structure's symmetry forbids. Where it makes a site's atoms differ, the largest is given. An NQR line leaves out the hyperfine field of that order, which would split it.", "The remaining notes are on the crystal's structure and ground state.", "r²SCAN+U can choose the wrong magnetic order, or give one to a crystal that really has none."], "caution": "Some of these results are doubtful; see the notes after them.", "values": {"sites": {"Ni1": {"Vzz_1e21_V_per_m2": 6.73, "asymmetry": 0.76, "Vzz_axis": "towards a neighbouring F", "isotope": "61Ni", "quadrupole_coupling_size_MHz": 26.4, "highest_NQR_line_MHz": 14.4}, "Ni2": {"Vzz_1e21_V_per_m2": -7.31, "asymmetry": 0.02, "Vzz_axis": "towards a neighbouring F", "isotope": "61Ni", "quadrupole_coupling_size_MHz": 28.6, "highest_NQR_line_MHz": 14.3}, "F1": {"Vzz_1e21_V_per_m2": 22.8, "asymmetry": 0.13}, "F2": {"Vzz_1e21_V_per_m2": -10.8, "asymmetry": 0.34}, "F3": {"Vzz_1e21_V_per_m2": 21.3, "asymmetry": 0.17}}}, "structure": {"cell": {"a": 9.138, "b": 3.576, "c": 6.198, "beta": 128.13}, "sites": [["Ni", "2a", 0, 0, 0], ["Ni", "2d", 0, 0.5, 0.5], ["F", "2b", 0, 0.5, 0], ["F", "4i", 0.0449, 0, 0.3536], ["F", "4i", 0.2492, 0, 0.1755]], "relaxed_in": "r²SCAN+U (U = 2.4 eV on Ni)", "starting_structure": "a calculated one from the Open Quantum Materials Database"}, "ground_state": {"method": "r²SCAN+U", "program": "our DFT code", "energy_above_hull_meV_per_atom": 99, "magnetic_order": "ferromagnetic", "kind_of_order_is_decided_in_this_method": false}, "notes_on_the_results": {"notes": ["By Löwdin's projections, Ni1's d orbitals hold 7.95 electrons, and dxy + dx²−y² − (dxz + dyz)/2 − dz² is +0.20, with z along the axis of Vzz; Ni2's d orbitals hold 8.12 electrons, and dxy + dx²−y² − (dxz + dyz)/2 − dz² is −0.01, with z along the axis of Vzz. These counts move charge from anions to cations, so they compare only between sites with like neighbours, and to about 0.03 electron. A positive imbalance makes Vzz more positive, but uneven p orbitals, which aren't counted, often outweigh it.", "The gradient at Ni1 and Ni2 is less sure than the known error says. In our repeats of gradients over 0.3 × 10²¹ V/m² that passed our other checks, our DFT code's and VASP's sizes differed by over a quarter at 17 of 48 sites of Ni and 12 of 44 of Ir, against 4% of all others.", "At F1, F2 and F3, a coarser mesh of k-points may change the gradient by up to a quarter, or by 0.04 × 10²¹ V/m² where it is small.", "The remaining notes are on the crystal's structure and ground state.", "The crystal's relaxation began in space group P-1 with 7 atoms in the primitive cell, and ended within 0.03 Å of the higher symmetry of space group C2/m.", "The magnetic order is undecided, since the lowest states are too close to rank with confidence.", "The electrons with a U may settle in several states, and this is the lowest that a search found in this cell.", "The crystal comes out as a metal with its U, which suits insulators: a U favours moments, and an order of charges or orbitals that would open a gap can be missed."]}, "run_times": {"this_property": ["Our DFT code, r²SCAN+U single point with electric field gradients, 2 runs (7 atoms, spin-polarised): 96 s (2,376 k-points) and 3.6 min (5,152 k-points) on 16 vCPUs (AMD EPYC).", "Our DFT code, r²SCAN+U single point (7 atoms, 1,152 k-points, spin-polarised): 79 s on 16 vCPUs (AMD EPYC).", "Together these used 1.7 vCPU-hours."]}}